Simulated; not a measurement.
{"formula": "Sr3SeS2", "space_group": "Immm", "property": "spin–orbit splittings at the band edges", "method": {"name": "r²SCAN with spin–orbit coupling", "program": "dft", "known_error": "In our tests on 11 semiconductors with no atom heavier than tellurium, r²SCAN's split-off energies were typically 5% under the measured ones (in Carrier and Wei, arXiv:cond-mat/0403409), while its gaps are usually too narrow, and its spin splittings have had only one test against measurement (Sakano et al., arXiv:1205.3005)."}, "notes": ["The bands, and so the gap, were made self-consistent with spin–orbit coupling, with no atom moved.", "The crystal has an inversion, which with time reversal keeps every level twofold, so no band's spins are split.", "Coordinates of k are in the reciprocal axes of the conventional cell.", "The remaining notes are on the crystal's structure and ground state.", "The gap in r²SCAN+rVV10 is typically 20 to 30% too narrow, by our tests."], "values": {"r²SCAN_gap_without_the_coupling_eV": 2.75, "r²SCAN_gap_with_the_coupling_eV": 2.69, "valence_top_at": "Γ", "conduction_bottom_at": "zone-boundary point k = (0.5, 0, 0.5)", "valence_split_off_energy_eV": 0.23, "valence_spin_splitting_meV": 0, "valence_spin_splitting_coefficient_α_eV_Å": 0, "conduction_spin_splitting_meV": 0, "conduction_spin_splitting_coefficient_α_eV_Å": 0}, "structure": {"cell": {"a": 4.304, "b": 6.098, "c": 12.926}, "sites": [["Sr", "2a", 0, 0, 0], ["Sr", "4i", 0, 0, 0.3279], ["Se", "2d", 0.5, 0, 0.5], ["S", "4j", 0.5, 0, 0.166]], "relaxed_in": "r²SCAN+rVV10", "starting_structure": "a calculated one from the Alexandria database"}, "ground_state": {"method": "r²SCAN+rVV10", "program": "dft", "energy_above_hull_meV_per_atom": 7, "magnetic_order": "none"}, "notes_on_the_results": {"notes": ["Without the coupling, the valence edge at Γ has three levels within 56 meV. With it, the second pair of levels there lies 44 meV lower than the first, and the third 253 meV lower. That fits one threefold level which the crystal field has split, with a split-off energy of 227 meV, though the levels' orbitals weren't examined.", "Without the coupling, the conduction edge isn't a threefold level that lies clear of the other bands, so it gets no split-off energy."]}, "run_times": {"this_property": ["r²SCAN single point, 2 runs (6 atoms): 7 s (72 k-points) and 11 s (240 k-points) on 4 vCPUs (AMD EPYC).", "r²SCAN single point with band energies, 2 runs (6 atoms, 72 k-points): 8 s (bands at 33 k-points) and 12 s (bands at 78 k-points) on 4 vCPUs (AMD EPYC).", "r²SCAN+SOC single point with band energies (6 atoms, 72 k-points, with a search for the band edges over many further k-points): 8 s on 16 vCPUs (AMD EPYC).", "Together these used 4.7 vCPU-minutes."]}}